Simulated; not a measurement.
{"formula": "Ga2PoSe2", "space_group": "I4_1md", "property": "spin–orbit splittings at the band edges", "method": {"name": "r²SCAN with spin–orbit coupling", "program": "dft", "known_error": "In our tests on 11 semiconductors with no atom heavier than tellurium, r²SCAN's split-off energies were typically 5% under the measured ones (in Carrier and Wei, arXiv:cond-mat/0403409), while its gaps are usually too narrow, and its spin splittings have had only one test against measurement (Sakano et al., arXiv:1205.3005)."}, "notes": ["The bands, and so the gap, were made self-consistent with spin–orbit coupling, with no atom moved.", "Coordinates of k are in the reciprocal axes of the conventional cell.", "The remaining notes are on the crystal's structure and ground state.", "Nearly all the compounds of Po from which the hull is built are copies of like elements' compounds, so a missing competing phase is likelier than usual.", "Without spin–orbit coupling, the gap in r²SCAN+rVV10 of a compound of Pb, Bi or Po can be far wider than the real one, as it is in PbTe and Bi₂Te₃.", "With spin–orbit coupling a gap in r²SCAN+rVV10 is usually too narrow, so it needn't be nearer the real one than the gap without."], "values": {"r²SCAN_gap_without_the_coupling_eV": 1.71, "r²SCAN_gap_with_the_coupling_eV": 1.34, "valence_top_at": "near k = (0.01, 0, 0)", "conduction_bottom_at": "near k = (0.47, 0, 0.49)", "valence_spin_splitting_meV": 5, "valence_spin_splitting_coefficient_α_eV_Å": 0.27, "conduction_spin_splitting_meV": 37, "conduction_spin_splitting_coefficient_α_eV_Å": 0.68}, "structure": {"cell": {"a": 7.372, "c": 10.564}, "sites": [["Ga", "8b", 0, 0.2228, 0], ["Po", "4a", 0, 0, 0.5886], ["Se", "8b", 0, 0.2519, 0.228]], "relaxed_in": "r²SCAN+rVV10", "starting_structure": "a guess, made by putting other elements into another crystal's structure, with its cell estimated from like compounds, by learned potentials and a fit to DFT's volumes"}, "ground_state": {"method": "r²SCAN+rVV10", "program": "dft", "energy_above_hull_meV_per_atom": 0, "magnetic_order": "none"}, "notes_on_the_results": {"notes": ["Without the coupling, the valence edge at Γ has three levels within 546 meV. With it, the second pair of levels there lies 329 meV lower than the first, and the third 1.43 eV lower. The closest fit to one threefold level has a split-off energy of 1.17 eV. That doesn't count as a value, since levels so far apart may be unrelated, and fit by chance.", "Without the coupling, the conduction edge isn't a threefold level that lies clear of the other bands, so it gets no split-off energy.", "Spins at the valence edge: the band's two branches lie 4.9 meV apart. The edge lies 0.009 Å⁻¹ from Γ, where time reversal makes them meet, and 1.2 meV higher than the band there. Near Γ they part by 2αk, with a linear coefficient α of 0.27 eV Å across [0 0 1] and next to nothing along it. The two branches carry next to no spin.", "Spins at the conduction edge: the band's two branches lie 37 meV apart. The edge lies 0.027 Å⁻¹ from the zone-boundary point k = (0.5, 0, 0.5), where time reversal makes them meet, and 8.8 meV lower than the band there. Near that point they part by 2αk, with a linear coefficient α of 0.68 eV Å roughly along [1 0 0], 0.21 along [0 1 0], and next to nothing at right angles to both. The spins keep mostly to one axis, along [0 1 0]. Their component along it makes up 92% of their squared length, with each direction of k weighted by its splitting squared. The points that are equivalent to it, or nearly, have other axes, and over them all the share is 47%. Rashba's pattern makes up 70% of the spins' squared length, with the same weights."]}, "run_times": {"this_property": ["r²SCAN single point, 2 runs (10 atoms): 6 s (3×3×3 k-mesh) and 11 s (5×5×5 k-mesh) on 4 vCPUs (AMD EPYC).", "r²SCAN single point with band energies, 2 runs (10 atoms, 3×3×3 k-mesh): 14 s (bands at 18 k-points) and 21 s (bands at 43 k-points) on 4 vCPUs (AMD EPYC).", "r²SCAN+SOC single point with band energies (10 atoms, 3×3×3 k-mesh, with a search for the band edges over many further k-points): 2.1 min on 16 vCPUs (AMD EPYC).", "Together these used 37 vCPU-minutes."]}}